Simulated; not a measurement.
{"material": "HfO2 with Er on 6.25% of the cation sites and compensating vacancies on 1.56% of the O sites, as a (111) film at -2% biaxial strain", "wanted": "its permittivity, stiffness and piezoelectric constants", "series": ["HfO2 with 2 X on cation sites and 1 anion vacancy, in a cell of 32 formula units, as a (111) film at -2% strain: the element X changes", "Fluorite oxides with 2 Er on cation sites and 1 anion vacancy, in a cell of 32 formula units, as a (111) film at -2% strain: the host changes", "HfO2 with 2 Er on cation sites and 1 anion vacancy, in a cell of 32 formula units, as a (111) film: the strain changes"], "method": "Plane-wave PAW DFT in our DFT code, at 0 K, in a neutral periodic cell of 32 formula units, Hf30Er2O63, with a smooth cutoff centred at 570 eV (510 in HSE06). Structures were searched with the learned potential PET-MAD, and relaxed on the forces of r²SCAN+rVV10. The cations are in one fixed quasi-random arrangement. Vacancies and guest anions are on the lowest sites that a search of each stress-free phase found. The search for the tetragonal phase leans against forms in which Hf and Zr lose their eighth bond, so such a form can lie lower. The film is a bulk cell with no surfaces, whose plane is held at this strain from the same composition's stress-free polar phase (positive is tensile). It can stretch and shear out of that plane. The other phases are clamped to that plane, each in the lowest of the orientations that fit it best. One that wasn't found may last in an orientation that fits less well. The 4f shell of Er is held in the core. Values in r²SCAN, PBEsol and LDA are each relaxed again in that functional, on its own lattice. Gaps are between the last filled and the first empty level on four k-points that include Γ, after a search for lower electronic states, and HSE06's are on the r²SCAN+rVV10 structures. Optical permittivities and Born charges are by perturbation theory, on k-points that our DFT code refines. The ions' harmonic response, the stiffness and the Berry phases are by finite differences on the k-point (¼, ¼, ¼).", "definitions": "Permittivities are relative and at fixed strain, stiffnesses are at fixed field, and piezoelectric constants are the proper ones. All are those of one domain, with no part from moving walls, hopping defects or a change of phase. Axes 1, 2 and 3 are x, y and z, which lie along or near each cell's a, b and c. In the polar phase a is the long axis, and c points along the polarisation as counted from the fluorite structure. The tetragonal phase has a cell like the fluorite's, and its fourfold axis is that of its largest shift, which is usually a. d33f is along the normal of the film, with the plane across it clamped. A mean is a third of the trace. Stiffnesses are the slopes of the stress in the strained state, and C13 is that of σ3. The effective polar frequency is that at which one vibration with all the Born charges' strength would give the ions' part of the permittivity. The shifts are means along axis 3, for a field or a strain along it, and linearity is tested only there. Coordinations are Hoppe's effective ones.", "known_errors": ["Mean errors of r²SCAN+rVV10 against measurements at room temperature, with marks that were set beforehand: monoclinic and polar fluorites' static permittivity, 17% on 4 values (mark 25%); bulk yttria-stabilised zirconia's static permittivity, 21% on 4 values (mark 20%) and 44% on 1 change with doping, which misses; doped tetragonal and cubic films' static permittivity, 41% on 6 values (mark 25%), which misses; yttria-stabilised zirconia's optical permittivity, 9% on 1 value (mark 10%).", "For HfO2 and its alloys alone, the sizes were off by these amounts: static permittivity −31 to +145% (8 values).", "For ZrO2 and its alloys alone, the sizes were off by these amounts: static permittivity −11 to +27% (6 values); optical permittivity +9% (1 value).", "Laboratories differ by up to about half on these permittivities. Stiffnesses, piezoelectric constants, strained films and uncompensated vacancies weren't checked against measurements.", "Against denser k-meshes, in one or two doped cells, the semilocal permittivities, stiffnesses and e33 moved by 0.2% at most, and the shears' e by under 2%, but the one k-point splits tetragonal HfO2's two equal principal values by up to 6%.", "In 16 polar cells VASP, along our DFT code's patterns of shifts, differed on average by 2.9% in the ions' part of ε33, 3.7% in e33 and 0.6% in C33.", "In 3 doped hafnias, the standard deviation between two or three quasi-random arrangements was 0 to 2% in the monoclinic phase's mean static permittivity, 1 to 5% in the polar one's, 18 to 39% in the tetragonal one's and 7 to 43% in e33.", "In 5 doped zirconias, the standard deviation between two or three quasi-random arrangements was 0 to 1% in the monoclinic phase's mean static permittivity, 1 to 10% in the polar one's, 2 to 7% in the tetragonal one's and 3 to 32% in e33."], "doubts": ["Some of these results are doubtful; see the notes after them."], "phases": {"polar orthorhombic (Pca2₁)": {"mean_static_permittivity": {"r²SCAN+rVV10": 20.0, "r²SCAN": 20.5, "PBEsol": 21.2, "LDA": 20.3}, "static_permittivity_normal_to_the_film": {"r²SCAN+rVV10": 21.0, "r²SCAN": 21.7, "PBEsol": 22.3, "LDA": 21.1}, "static_permittivity_11_22_33": {"r²SCAN+rVV10": [17.7, 21.0, 21.3], "r²SCAN": [18.2, 21.7, 21.7], "PBEsol": [18.8, 22.7, 22.2], "LDA": [18.0, 21.7, 21.2]}, "mean_optical_permittivity": {"r²SCAN+rVV10": 4.69, "r²SCAN": 4.66, "PBEsol": 5.08, "LDA": 5.11}, "e33_C_per_m2": {"r²SCAN+rVV10": -1.63, "r²SCAN": -1.41, "PBEsol": -1.53, "LDA": -1.77}, "e31_C_per_m2": {"r²SCAN+rVV10": -0.95, "r²SCAN": -1.09, "PBEsol": -0.92, "LDA": -0.74}, "e32_C_per_m2": {"r²SCAN+rVV10": -1.46, "r²SCAN": -1.4, "PBEsol": -1.39, "LDA": -1.42}, "e15_C_per_m2": {"r²SCAN+rVV10": -0.09, "r²SCAN": -0.13, "PBEsol": -0.09, "LDA": -0.03}, "e24_C_per_m2": {"r²SCAN+rVV10": 0.68, "r²SCAN": 0.69, "PBEsol": 0.73, "LDA": 0.76}, "d33f_pm_per_V": {"r²SCAN+rVV10": -2.81, "r²SCAN": -3.02, "PBEsol": -2.78, "LDA": -2.43}, "C11_C22_C33_GPa": {"r²SCAN+rVV10": [434, 414, 403], "r²SCAN": [417, 414, 410], "PBEsol": [412, 396, 388], "LDA": [445, 414, 398]}, "C23_C13_C12_GPa": {"r²SCAN+rVV10": [143, 145, 184], "r²SCAN": [143, 138, 174], "PBEsol": [140, 142, 177], "LDA": [148, 159, 196]}, "C44_C55_C66_GPa": {"r²SCAN+rVV10": [94, 95, 134], "r²SCAN": [92, 89, 129], "PBEsol": [87, 88, 126], "LDA": [91, 96, 135]}, "gap_eV": {"r²SCAN+rVV10": 3.75, "r²SCAN": 3.85, "PBEsol": 3.35, "LDA": 3.3, "HSE06": 4.87}, "lattice_constants_A": {"r²SCAN+rVV10": [5.193, 4.997, 5.048], "r²SCAN": [5.208, 5.01, 5.065], "PBEsol": [5.19, 4.997, 5.048], "LDA": [5.144, 4.957, 5.003]}, "what_explains_them_in_r²SCAN+rVV10": {"angles_deg": [88.4, 88.5, 88.7], "volume_per_cation_site_A3": 32.72, "density_g_per_cm3": 10.621, "by_element": {"Er": {"coordination": 6.4, "bond_A": 2.229, "bader_charge_e": 2.19, "mean_born_charge_e": 3.92, "shift_against_O_pm_per_MV_per_cm": 0.85, "shift_against_O_pm_per_percent_of_strain": -1.83}, "Hf": {"coordination": 6.7, "bond_A": 2.115, "bader_charge_e": 2.72, "mean_born_charge_e": 5.17, "shift_against_O_pm_per_MV_per_cm": 0.68, "shift_against_O_pm_per_percent_of_strain": -1.12}, "O": {"coordination": 3.4, "bond_A": 2.119, "bader_charge_e": -1.37, "mean_born_charge_e": -2.59}}, "mean_stress_in_the_plane_GPa": -8.3, "anions'_mean_polar_shift_A": 0.282, "vacancies'_and_guest_anions'_sites": [{"what": "anion vacancy", "bonded_sites": ["Er", "Hf", "Hf"], "nearest_dopant_A": 2.0}], "effective_polar_frequency_per_cm": 318, "ions'_part_of_the_permittivity_33": {"linear": 16.6, "between fields of ±1 MV/cm": 16.6}, "with_the_ions_clamped": {"e33_C_per_m2": 0.59, "C33_GPa": 468}, "ions'_part_of_e33_C_per_m2": {"linear": -2.22, "between strains of ±0.5%": -2.23}}}, "tetragonal (P4₂/nmc)": {"orientation": "It has its fourfold axis at about 55° to the film's normal.", "mean_static_permittivity": {"r²SCAN+rVV10": 29.3, "r²SCAN": 29.6, "PBEsol": 30.3, "LDA": 35.9}, "static_permittivity_normal_to_the_film": {"r²SCAN+rVV10": 27.9, "r²SCAN": 25.9, "PBEsol": 27.8, "LDA": 42.2}, "static_permittivity's_principal_values": {"r²SCAN+rVV10": [18.4, 32.7, 36.9], "r²SCAN": [18.0, 30.1, 40.7], "PBEsol": [19.3, 32.2, 39.6], "LDA": [20.2, 34.8, 52.7]}, "mean_optical_permittivity": {"r²SCAN+rVV10": 4.65, "r²SCAN": 4.61, "PBEsol": 5.03, "LDA": 5.13}, "gap_eV": {"r²SCAN+rVV10": 4.86, "r²SCAN": 4.82, "PBEsol": 4.3, "LDA": 4.4, "HSE06": 5.99}, "lattice_constants_A": {"r²SCAN+rVV10": [5.202, 5.066, 5.082], "r²SCAN": [5.238, 5.082, 5.102], "PBEsol": [5.204, 5.068, 5.086], "LDA": [5.109, 5.005, 5.016]}, "share_of_Hf_and_Zr_with_eight_bonds_of_those_that_vacancies_allow": {"r²SCAN+rVV10": 0.5, "r²SCAN": 0.38, "PBEsol": 0.38, "LDA": 0.76}, "what_explains_them_in_r²SCAN+rVV10": {"angles_deg": [87.2, 88.1, 87.8], "volume_per_cation_site_A3": 33.4, "density_g_per_cm3": 10.404, "by_element": {"Er": {"coordination": 7.6, "bond_A": 2.304, "bader_charge_e": 2.23, "mean_born_charge_e": 3.96, "shift_against_O_pm_per_MV_per_cm": 1.07}, "Hf": {"coordination": 6.5, "bond_A": 2.125, "bader_charge_e": 2.73, "mean_born_charge_e": 5.17, "shift_against_O_pm_per_MV_per_cm": 1.31}, "O": {"coordination": 3.3, "bond_A": 2.135, "bader_charge_e": -1.37, "mean_born_charge_e": -2.59}}, "mean_stress_in_the_plane_GPa": -1.2, "anions'_mean_tetragonal_shift_along_a_b_c_A": [0.26, 0.01, 0.04], "vacancies'_and_guest_anions'_sites": [{"what": "anion vacancy", "bonded_sites": ["Hf", "Hf", "Hf", "Hf"], "nearest_dopant_A": 4.0}], "effective_polar_frequency_per_cm": 246, "ions'_part_of_the_permittivity_33": {"linear": 30.7, "between fields of ±1 MV/cm": 31.1}}}, "monoclinic (P2₁/c)": {"orientation": "It has its long axis (when stress-free) at about 55° to the film's normal, its twofold axis at about 55° to the film's normal and the normal within its acute angle.", "mean_static_permittivity": {"r²SCAN+rVV10": 21.0, "r²SCAN": 20.9, "PBEsol": 21.6}, "static_permittivity_normal_to_the_film": {"r²SCAN+rVV10": 21.3, "r²SCAN": 21.2, "PBEsol": 21.9}, "static_permittivity's_principal_values": {"r²SCAN+rVV10": [16.2, 20.4, 26.2], "r²SCAN": [16.0, 20.3, 26.3], "PBEsol": [17.0, 21.0, 26.8]}, "mean_optical_permittivity": {"r²SCAN+rVV10": 4.54, "r²SCAN": 4.5, "PBEsol": 4.9}, "gap_eV": {"r²SCAN+rVV10": 4.42, "r²SCAN": 4.48, "PBEsol": 3.95, "HSE06": 5.55}, "lattice_constants_A": {"r²SCAN+rVV10": [5.057, 5.137, 5.314], "r²SCAN": [5.065, 5.157, 5.344], "PBEsol": [5.055, 5.14, 5.32]}, "no_value": {"LDA": "It relaxed to a structure nearer to the tetragonal phase. It ended 0.37 Å rms from the pure tetragonal phase, with 3 atoms over 0.7 Å from its sites, and 44% of the way to the monoclinic phase."}, "what_explains_them_in_r²SCAN+rVV10": {"angles_deg": [84.1, 87.1, 88.6], "volume_per_cation_site_A3": 34.28, "density_g_per_cm3": 10.138, "by_element": {"Er": {"coordination": 6.6, "bond_A": 2.266, "bader_charge_e": 2.22, "mean_born_charge_e": 3.88, "shift_against_O_pm_per_MV_per_cm": 0.55}, "Hf": {"coordination": 6.3, "bond_A": 2.111, "bader_charge_e": 2.72, "mean_born_charge_e": 5.14, "shift_against_O_pm_per_MV_per_cm": 0.48}, "O": {"coordination": 3.3, "bond_A": 2.121, "bader_charge_e": -1.37, "mean_born_charge_e": -2.57}}, "mean_stress_in_the_plane_GPa": -2.2, "vacancies'_and_guest_anions'_sites": [{"what": "anion vacancy", "bonded_sites": ["Hf", "Hf", "Hf"], "nearest_dopant_A": 3.6}], "effective_polar_frequency_per_cm": 300, "ions'_part_of_the_permittivity_33": {"linear": 12.0, "between fields of ±1 MV/cm": 12.1}}}}, "changes": {"from": "HfO2 with Er on 6.25% of the cation sites and compensating vacancies on 1.56% of the O sites, as a (111) film at 0% biaxial strain", "the polar phase's static permittivity normal to the film": {"r²SCAN+rVV10": 0.3, "r²SCAN": 0.3, "PBEsol": 0.2, "LDA": 0.1, "methods_agree_on_the_sign": "too close to tell"}, "the polar phase's e33, in C/m²": {"r²SCAN+rVV10": -0.36, "r²SCAN": -0.27, "PBEsol": -0.34, "LDA": -0.45, "methods_agree_on_the_sign": "yes"}, "the polar phase's d33 with its plane clamped, in pm/V": {"r²SCAN+rVV10": -1.09, "r²SCAN": -1.16, "PBEsol": -1.16, "LDA": -1.11, "methods_agree_on_the_sign": "yes"}, "the tetragonal phase's static permittivity normal to the film, with its fourfold axis at about 55° to the film's normal": {"r²SCAN+rVV10": -1.2, "r²SCAN": -5.3, "PBEsol": -3.3, "LDA": 13.3, "methods_agree_on_the_sign": "no", "note": "In at least one method the other case's tetragonal cell is far from its pure phase."}, "the monoclinic phase's static permittivity normal to the film, with its long axis (when stress-free) at about 55° to the film's normal, its twofold axis at about 55° to the film's normal and the normal within its acute angle": {"r²SCAN+rVV10": -0.2, "r²SCAN": -0.7, "PBEsol": -0.1, "methods_agree_on_the_sign": "too close to tell", "note": "In at least one method the other case's monoclinic cell is far from its pure phase."}}, "r²SCAN+rVV10_structure_of_the_polar_phase": {"cell_A": [[10.385, 0.13, 0.156], [0.107, 9.992, 0.156], [0.107, 0.13, 10.095]], "fractional_positions": {"Er": "0.9890 0.9975 0.9968; 0.7646 0.4850 0.7429", "Hf": "0.9843 0.9918 0.5014; 0.0177 0.7566 0.7520; 0.0188 0.7586 0.2510; 0.9840 0.4916 0.9995; 0.9850 0.4919 0.4970; 0.0155 0.2572 0.7504; 0.0184 0.2603 0.2524; 0.7654 0.9850 0.7475; 0.7681 0.9932 0.2532; 0.7417 0.7685 0.0187; 0.7345 0.7606 0.4971; 0.7665 0.4896 0.2499; 0.7331 0.2589 0.0021; 0.7333 0.2563 0.4979; 0.4856 0.9931 0.9957; 0.4834 0.9951 0.4965; 0.5010 0.7642 0.7428; 0.5153 0.7590 0.2492; 0.4862 0.4912 0.0032; 0.4859 0.4883 0.5019; 0.5162 0.2557 0.7526; 0.5163 0.2584 0.2510; 0.2603 0.9908 0.7491; 0.2661 0.9898 0.2472; 0.2333 0.7576 0.9993; 0.2312 0.7580 0.4981; 0.2662 0.4858 0.7492; 0.2673 0.4898 0.2512; 0.2325 0.2623 0.0042; 0.2332 0.2583 0.4995", "O": "0.8629 0.8474 0.8749; 0.8810 0.8477 0.6253; 0.8719 0.8544 0.3779; 0.8780 0.8495 0.1332; 0.9279 0.5931 0.8219; 0.8199 0.5901 0.5544; 0.9365 0.5852 0.3104; 0.8118 0.5862 0.0630; 0.8744 0.3431 0.8788; 0.8830 0.3491 0.6213; 0.8687 0.3543 0.3757; 0.8823 0.3557 0.1269; 0.9305 0.0832 0.7962; 0.8105 0.0816 0.5632; 0.9341 0.0892 0.3188; 0.8102 0.0919 0.0763; 0.6197 0.8607 0.8722; 0.6283 0.8922 0.6247; 0.6167 0.8933 0.3740; 0.6311 0.9023 0.1262; 0.5772 0.6492 0.5871; 0.6859 0.6638 0.3162; 0.5709 0.6594 0.0660; 0.6149 0.3895 0.8772; 0.6270 0.3835 0.6208; 0.6191 0.3961 0.3732; 0.6325 0.3945 0.1267; 0.6782 0.1479 0.8280; 0.5638 0.1562 0.5693; 0.6820 0.1610 0.3214; 0.5602 0.1618 0.0687; 0.3652 0.8551 0.8728; 0.3779 0.8536 0.6197; 0.3680 0.8528 0.3726; 0.3865 0.8534 0.1204; 0.4474 0.5879 0.8202; 0.3225 0.5916 0.5725; 0.4357 0.5885 0.3200; 0.3189 0.5895 0.0712; 0.3692 0.3539 0.8754; 0.3813 0.3505 0.6252; 0.3711 0.3545 0.3773; 0.3809 0.3524 0.1265; 0.4337 0.0813 0.8120; 0.3139 0.0876 0.5679; 0.4336 0.0872 0.3160; 0.3175 0.0867 0.0646; 0.1214 0.8862 0.8679; 0.1315 0.8946 0.6222; 0.1179 0.8956 0.3738; 0.1395 0.8888 0.1278; 0.1881 0.6552 0.8191; 0.0676 0.6574 0.5701; 0.1849 0.6588 0.3222; 0.0632 0.6622 0.0660; 0.1189 0.3949 0.8744; 0.1336 0.3946 0.6259; 0.1203 0.3946 0.3745; 0.1336 0.4032 0.1265; 0.1803 0.1569 0.8261; 0.0651 0.1612 0.5653; 0.1877 0.1612 0.3193; 0.0702 0.1714 0.0771"}}, "notes_on_the_results": {"doubts": ["In every method the tetragonal cell has distorted with the cell's own period, and only 38 to 76% of the Hf and Zr that could have eight bonds keep them. That can halve its permittivity.", "In every method the monoclinic cell lies 36 to 42% of the way from the pure phase to the tetragonal phase, so its permittivity can be far from an undistorted one's."]}, "run_times": ["one phase's search with PET-MAD, and its r²SCAN+rVV10 relaxations in our DFT code, 6 runs (95 atoms): 792 to 3,794 s each on 4 vCPUs (AMD EPYC).", "one phase's r²SCAN+rVV10 relaxations in our DFT code as a clamped film, with starts and steps from PET-MAD, 3 runs (95 atoms): 296 to 531 s each on 8 vCPUs (Intel Xeon).", "r²SCAN+rVV10 relaxations and responses to fields and strains, for 3 phases, in our DFT code (95 atoms): 5,221 s on 16 vCPUs (Intel Xeon).", "the phases relaxed again in r²SCAN, in our DFT code, with steps from PET-MAD (95 atoms): 243 s on 8 vCPUs (Intel Xeon).", "r²SCAN relaxations and responses to fields and strains, for 3 phases, in our DFT code (95 atoms): 3,033 s on 16 vCPUs (Intel Xeon).", "the phases relaxed again in PBEsol, in our DFT code, with steps from PET-MAD (95 atoms): 177 s on 8 vCPUs (Intel Xeon).", "PBEsol relaxations and responses to fields and strains, for 3 phases, in our DFT code (95 atoms): 4,146 s on 16 vCPUs (Intel Xeon).", "the phases relaxed again in LDA, in our DFT code, with steps from PET-MAD (95 atoms): 443 s on 8 vCPUs (Intel Xeon).", "LDA relaxations and responses to fields and strains, for 2 phases, in our DFT code (95 atoms): 1,280 s on 16 vCPUs (AMD EPYC).", "HSE06 single points in our DFT code, with a search for lower electronic states (95 atoms): 30 s on one H100."]}